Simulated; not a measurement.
{"property": "XPS core-level shifts at a defect", "host": "α-Al₂O₃", "formula": "Al2O3", "space_group": "R-3c", "defect": "Te on a site of O", "symbol": "Te_O(0)", "charge": 0, "series": ["Core-level shifts of the host's atoms around a guest on a site of O in α-Al₂O₃"], "method": "Every value is calculated by DFT, and not measured, in the plane-wave PAW program VASP 6.6.1. The cell has 190 sites, on a lattice from r²SCAN in our DFT code, with one mean-value k-point, a cutoff of 410 eV and the PAW files Al_GW, O and Te_GW. The start is the lowest state of this charge in an earlier search of many sites, shapes and spins, in r²SCAN and HSE06. Its relaxation is in the meta-GGA r²SCAN, as a closed shell. That state's bonds, charges and core levels are used to choose at most three atoms, within 5.5 Å of the defect. On that structure, r²SCAN, the screened hybrid HSE06 and the GGA PBEsol give each one's binding energy as the difference of two total energies (ΔSCF), without and with a whole core hole. Its electron leaves the cell, the valence electrons relax, and the atoms and the other core electrons are held. The hole has no spin, and there is no spin–orbit coupling. Such an energy holds a constant of the PAW file, so only its shift is given, from a reference in the same supercell. Our own code aligns each cell with the perfect one by its far atoms' core levels, and takes out the potential of a charged defect's images, as Kumagai and Oba's point charges (Phys. Rev. B 89, 195205) in the crystal's calculated static permittivity. Bader charges are from critic2, with the smooth valence density summed in the whole density's basins, so they can differ from all-electron ones. The warm-ups start from neutral atoms' density, which in a charged cell draws a harmless warning from VASP's mixer (BRMIX).", "definitions": "A positive shift is to a higher binding energy. It's that between two peaks of one sample, with one Fermi level, in the limit of few defects. A defect that moves the Fermi level also moves all the peaks together, which isn't counted. A charged defect's own potential is counted, with no screening by free carriers or by a nearby defect of the other sign. The initial-state part is from the Kohn–Sham core level in the ground state, and the screening part is the rest, which is negative where the electrons screen the hole better than at the reference. The final state is the one that an SCF with a closed shell reached, and there are no satellites, widths or intensities. Few atoms lie beside a dilute defect, so a shift doesn't show that its peak could be seen. A small v is a vacancy.", "lab_check": "This method missed its lab check, whose mark was a mean miss of 25%. On 36 shifts of a host's atom with one or two known bonds changed, r²SCAN's mean miss was 0.63 eV, or 56% of the measured shifts' mean size (59% in HSE06 and 52% in PBEsol). Of the 34 that were measured at 0.3 eV or more, it gave 33 the right sign and 1 almost no shift, but it gave the smaller shift of Si–H in silicon the wrong sign. All are lines of O, C, Si, Ge or As, so no metal's line was checked, and none was measured at a lone defect in a bulk crystal. They are of the same bond at a surface, at an interface or in a film, where its strain, screening and charge differ. Our shift was too large in 13 of the 14 where our defect was charged (mostly O–H), and too small in 15 of the 22 where it was neutral. On 6 shifts between two forms of a guest, mostly in heavily doped or implanted samples, r²SCAN's mean miss was 2.55 eV (89%), with every sign right. Most of that miss is from two shifts in SiO₂ between forms of opposite charge, which it made about 2.5 times too large.", "known_error": "In our tests in r²SCAN, a cell about twice as large moved 35 shifts at 16 charged defects by a mean 0.02 eV (1.5% of their mean size) and at most 0.08, and 12 shifts at 6 neutral ones by a mean 0.04 eV (6%) and at most 0.15, at a deep defect in silicon. A cutoff of 600 eV with harder PAW files for the light elements moved 20 shifts by a mean 0.01 eV (0.7%). Like atoms' core levels in the perfect cells differ by up to 0.04 eV, and mostly by under 0.01, so a shift of under 0.1 eV means little. Searching 47 defects again, with three times the random moves, found a state that was over 0.1 eV lower at 5 of their 154 stable charges (3%), all in oxides.", "notes": ["A list of an atom's neighbours stops at twelve or fourteen, and may skip mere contacts, so more atoms can lie within its range of lengths.", "Te's own line isn't given, as this defect is the reference for Te's other forms in this crystal.", "In our tests on a few gas molecules, the frozen core of this PAW file for Al put two Al 2p shifts a mean 0.15 eV (12%) off all-electron ΔSCF's in PySCF."], "lines": [{"line": "Al 2p", "atom": "Al5", "which": "the Al whose bonds the defect changes most, or one of several such, which is on or near a site of its own, 2.4 Å from the nearest part of the defect", "neighbours_in_r²SCAN": "5 O at 1.76 to 2.25 Å and 1 Te at 2.36 Å", "Bader_charge_in_r²SCAN_e": 2.46, "against": "the line of Al in the perfect crystal", "shift_eV": {"r²SCAN": -0.6, "HSE06": -0.56, "PBEsol": -0.55}, "agreement_between_methods": "The three methods agree on the sign. They span 0.05 eV, or 9% of their mean size.", "parts_in_r²SCAN_eV": {"initial_state": -0.23, "screening": -0.37}, "alignment_and_images_included_in_r²SCAN_eV": 0.18, "reference_sites_in_r²SCAN": [{"neighbours": "6 O at 1.86 to 1.97 Å", "Bader_charge_e": 2.51}]}, {"line": "O 1s", "atom": "O8", "which": "the O whose bonds the defect changes most, or one of several such, which is on or near a site of its own, 2.8 Å from the nearest part of the defect", "neighbours_in_r²SCAN": "4 Al at 1.80 to 2.25 Å", "Bader_charge_in_r²SCAN_e": -1.67, "against": "the line of O in the perfect crystal", "shift_eV": {"r²SCAN": -0.77, "HSE06": -0.76, "PBEsol": -0.73}, "agreement_between_methods": "The three methods agree on the sign. They span 0.04 eV, or 5% of their mean size.", "parts_in_r²SCAN_eV": {"initial_state": -0.48, "screening": -0.29}, "alignment_and_images_included_in_r²SCAN_eV": 0.18, "reference_sites_in_r²SCAN": [{"neighbours": "4 Al at 1.86 to 1.97 Å", "Bader_charge_e": -1.67}]}, {"line": "O 1s", "atom": "O17", "which": "of the O at and around the defect, the one with the largest positive initial-state shift, which is on or near a site of its own, 3.9 Å from the nearest part of the defect", "neighbours_in_r²SCAN": "4 Al at 1.74 to 2.07 Å", "Bader_charge_in_r²SCAN_e": -1.68, "against": "the line of O in the perfect crystal", "shift_eV": {"r²SCAN": 0.55, "HSE06": 0.55, "PBEsol": 0.52}, "agreement_between_methods": "The three methods agree on the sign. They span 0.03 eV, or 6% of their mean size.", "parts_in_r²SCAN_eV": {"initial_state": 0.48, "screening": 0.07}, "alignment_and_images_included_in_r²SCAN_eV": 0.18, "reference_sites_in_r²SCAN": [{"neighbours": "4 Al at 1.86 to 1.97 Å", "Bader_charge_e": -1.67}]}], "structure_in_r²SCAN": {"shape": "One Te lies on a 4-fold site of O, with 4 Al at 2.27 to 2.36 Å and 8 O at 2.78 to 2.88 Å.", "largest_force_eV_per_Å": 0.01, "triplet_above_the_closed_shell_at_this_structure_and_k_point_eV": 5.38, "nearest_and_most_shifted_atoms": {"columns": "atom, x, y and z (Å from the defect's middle), Bader charge (e), and initial-state shift (eV; Al 2p and O 1s) from its own site in the perfect crystal, or for one of the defect's own atoms from its reference", "rows": ["Te1 0.000 0.000 0.000 -1.36 –", "Al2 -1.003 1.803 0.944 +2.44 -0.21", "Al3 2.073 0.032 -0.924 +2.44 -0.22", "Al4 -0.796 -1.588 -1.546 +2.46 -0.23", "Al5 -0.980 -1.482 1.548 +2.46 -0.23", "O6 0.957 1.270 -2.284 -1.68 -0.15", "O7 0.623 1.460 2.293 -1.68 -0.14", "O8 -0.105 -2.808 -0.045 -1.67 -0.48", "O9 -2.388 -1.487 0.057 -1.67 -0.48", "O10 0.873 -1.390 -2.335 -1.66 -0.47", "O11 -1.640 0.066 2.341 -1.67 -0.46", "O12 -1.791 -0.109 -2.246 -1.69 -0.05", "O13 0.802 -1.605 2.254 -1.69 -0.04", "O14 0.129 2.891 0.051 -1.69 +0.14", "O15 2.449 1.553 -0.037 -1.69 +0.14", "O16 -2.587 1.501 0.059 -1.68 +0.11", "O17 3.177 -0.118 -2.256 -1.68 +0.48", "O18 -1.688 2.690 2.269 -1.68 +0.47", "Al19 1.580 -2.862 -3.058 +2.51 -0.25", "Al20 -3.270 -0.058 3.067 +2.50 -0.26"]}, "primitive_cell_Å": ["-4.7596 0.0000 0.0000", "2.3798 -4.1219 0.0000", "-2.3798 1.3740 4.3321"], "supercell_matrix": [[-2, -3, -1], [0, 2, -1], [3, 0, -1]], "nearest_image_Å": 12.7}, "run_times": ["r²SCAN relaxation in VASP, with core levels and a triplet's single point (190 atoms): 706 s on 16 vCPUs (AMD EPYC).", "r²SCAN relaxation of the perfect cell in VASP, with core levels and Bader charges (190 atoms): 284 s on 16 vCPUs (AMD EPYC).", "r²SCAN single point in VASP, and its Bader charges in critic2, 2 runs (190 atoms): 159 to 226 s each on 16 vCPUs (AMD EPYC).", "r²SCAN single points without a core hole and with each, in VASP, from a semilocal warm-up, 3 runs (190 atoms): 305 to 809 s each on 16 vCPUs (AMD EPYC).", "HSE06 single point without a core hole, in VASP, from a semilocal warm-up, 2 runs (190 atoms): 979 to 1,298 s each on 16 vCPUs (AMD EPYC, Intel Xeon).", "HSE06 single point with a core hole, in VASP, from a semilocal warm-up, 5 runs (190 atoms): 1,090 to 1,427 s each on 16 vCPUs (AMD EPYC, Intel Xeon).", "PBEsol single points without a core hole and with each, in VASP, from a semilocal warm-up, 3 runs (190 atoms): 177 to 271 s each on 16 vCPUs (AMD EPYC).", "PBEsol single point without a core hole, in VASP, from a semilocal warm-up (190 atoms): 63 s on 16 vCPUs (Intel Xeon)."]}